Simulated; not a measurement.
{"formula": "Ba2CuO2Cl", "space_group": "R-3m", "property": "phonon spectrum", "method": {"name": "harmonic phonons by finite displacements in r²SCAN", "program": "The DFT code for the forces and phonopy 4.13 for the interpolation, with our own scripts for the force constants and sums", "known_error": "In our tests of r²SCAN on insulators without moments, the highest optical frequency at Γ, without any longitudinal shift, was typically 1.3% from the measured one (91 crystals) and the entropy at 298 K 1.2% (62), with nine in ten within about 6 and 4%, but one soft polar mode was 30% too low."}, "notes": ["The force constants are from frozen waves at 8 distinct wavevectors, on a superlattice that is at least 17 Å across.", "The LO–TO splitting is from Born charges and ε∞ found by perturbation theory with r²SCAN.", "The optical frequencies at Γ are without the shift of the longitudinal modes.", "The sums over the modes are given whether or not the crystal survives to each temperature, and leave out anharmonicity and thermal expansion.", "An instability between the calculated wavevectors could be missed, as could a weak one to a uniform strain.", "The Debye temperature is that of a Debye spectrum with the same mean frequency, and can lie far from the usual one, which rests on the sound waves.", "The dispersion's lines are in the reciprocal axes of the conventional cell, and run from Γ up to the wave that doubles the primitive cell. A point with * is interpolated, which is least sure for the lowest branches, and can make a real mode imaginary. At ζ = 0 the longitudinal modes have their shift for that direction.", "Wavevectors q are in the reciprocal axes of the conventional cell.", "The remaining notes are on the crystal's structure and ground state.", "r²SCAN puts Cu's and Ag's filled d levels too high, so such a compound's gap is typically 0.8 to 1.5 eV too narrow, and can close."], "structure": {"cell": {"a": 4.282, "c": 28.382}, "sites": [["Ba", "6c", 0, 0, 0.2456], ["Cu", "3a", 0, 0, 0], ["O", "6c", 0, 0, 0.063], ["Cl", "3b", 0, 0, 0.5]], "relaxed_in": "r²SCAN", "starting_structure": "a measured one from the Crystallography Open Database"}, "values": {"has_imaginary_modes": false, "highest_frequency_cm-1": 683, "optical_frequencies_at_gamma_cm-1": [46, 46, 106, 106, 113, 123, 123, 141, 167, 255, 255, 299, 299, 611, 645], "highest_longitudinal_frequency_at_gamma_cm-1": 683, "frequencies_at_zone_boundary_cm-1": {"q = (0, 0, 3/2)": [28, 28, 33, 33, 56, 81, 107, 107, 123, 123, 182, 194, 255, 255, 299, 299, 611, 683], "q = (0, 1/2, 1)": [44, 51, 69, 72, 92, 110, 119, 122, 135, 143, 152, 153, 240, 288, 329, 354, 583, 622], "q = (1/2, 0, 1/2)": [54, 59, 65, 66, 99, 111, 120, 121, 130, 141, 148, 156, 240, 288, 327, 356, 582, 622]}, "dispersion_cm-1": {"(ζ, 0, 0)": {"ζ = 0": [0, 0, 0, 46, 46, 106, 110, 113, 123, 141, 150, 167, 255, 255, 299, 370, 611, 645], "ζ = 3/8*": [50, 57, 63, 67, 94, 111, 115, 121, 125, 140, 149, 151, 242, 289, 321, 360, 586, 625], "ζ = 3/4": [37, 40, 58, 62, 92, 102, 108, 122, 126, 133, 145, 152, 248, 294, 316, 351, 593, 639], "ζ = 9/8*": [33, 34, 38, 52, 57, 92, 107, 113, 123, 129, 163, 171, 254, 280, 297, 336, 603, 661], "ζ = 3/2": [44, 51, 69, 72, 92, 110, 119, 122, 135, 143, 152, 153, 240, 288, 329, 354, 583, 622]}, "(ζ, ζ, 0)": {"ζ = 0": [0, 0, 0, 46, 46, 106, 110, 113, 123, 141, 150, 167, 255, 255, 299, 370, 611, 645], "ζ = 1/6*": [40, 57, 64, 79, 83, 100, 109, 120, 124, 140, 146, 149, 250, 290, 313, 361, 591, 630], "ζ = 1/4": [55, 59, 80, 88, 92, 115, 118, 124, 125, 141, 142, 148, 252, 277, 333, 353, 582, 622], "ζ = 1/3*": [57, 58, 87, 94, 100, 121, 123, 125, 128, 134, 143, 148, 261, 262, 345, 345, 579, 620], "ζ = 1/2": [44, 51, 69, 72, 92, 110, 119, 122, 135, 143, 152, 153, 240, 288, 329, 354, 583, 622]}, "(0, 0, ζ)": {"ζ = 0": [0, 0, 0, 46, 46, 106, 106, 113, 123, 123, 163, 203, 255, 255, 299, 299, 611, 683], "ζ = 3/8*": [8, 8, 18, 45, 45, 106, 106, 109, 123, 123, 166, 202, 255, 255, 299, 299, 611, 683], "ζ = 3/4*": [16, 16, 34, 42, 42, 99, 106, 106, 123, 123, 173, 200, 255, 255, 299, 299, 611, 683], "ζ = 9/8*": [23, 23, 37, 37, 49, 88, 107, 107, 123, 123, 179, 196, 255, 255, 299, 299, 611, 683], "ζ = 3/2": [28, 28, 33, 33, 56, 81, 107, 107, 123, 123, 182, 194, 255, 255, 299, 299, 611, 683]}}, "density_of_states": {"bin_width_cm-1": 40, "percent_of_modes": [2, 19, 19, 26, 1, 0, 7, 6, 8, 1, 0, 0, 0, 0, 5, 5, 1, 0]}, "mean_frequency_cm-1": 203, "mean_frequency_by_element_cm-1": {"Ba": 96, "Cu": 170, "O": 366, "Cl": 126}, "debye_temperature_of_the_mean_frequency_K": 390, "widest_gap_cm-1": 209, "branch_groups": [{"branches": 12, "range_cm-1": [0, 203], "kinetic_energy_percent": {"Ba": 48, "Cl": 25, "Cu": 22}}, {"branches": 4, "range_cm-1": [240, 370], "kinetic_energy_percent": {"O": 93}}, {"branches": 1, "range_cm-1": [579, 611], "kinetic_energy_percent": {"O": 100}}, {"branches": 1, "range_cm-1": [620, 683], "kinetic_energy_percent": {"O": 68, "Cu": 32}}], "zero_point_energy_meV_per_atom": 37.8, "vibrational_free_energy_meV_per_atom": {"50 K": 37, "100 K": 32, "200 K": 11, "298 K": -20, "600 K": -156, "1000 K": -395}, "vibrational_entropy_J_per_K_mol_atoms": {"50 K": 5.2, "100 K": 13.5, "200 K": 25.9, "298 K": 34.5, "600 K": 50.8, "1000 K": 63.3}, "isochoric_heat_capacity_J_per_K_mol_atoms": {"50 K": 8.8, "100 K": 15.2, "200 K": 20.3, "298 K": 22.3, "600 K": 24.2, "1000 K": 24.7}, "isochoric_specific_heat_at_298_K_J_per_g_K": 0.33, "mean_on_site_force_constant_N_per_m": {"Ba": 96, "Cu": 211, "O": 152, "Cl": 35}, "rms_displacement_along_one_axis_at_298_K_Å": {"Ba": 0.112, "Cu": 0.12, "O": 0.122, "Cl": 0.136}, "rms_displacement_along_one_axis_at_0_K_Å": {"Ba": 0.041, "Cu": 0.05, "O": 0.064, "Cl": 0.064}, "rms_displacement_by_axis_at_298_K_Å": {"Ba": {"c": 0.125, "perpendicular to c": 0.105}, "Cu": {"c": 0.11, "perpendicular to c": 0.125}, "O": {"c": 0.115, "perpendicular to c": 0.126}, "Cl": {"c": 0.122, "perpendicular to c": 0.142}}}, "ground_state": {"method": "r²SCAN", "program": "dft", "energy_above_hull_meV_per_atom": 0, "magnetic_order": "none"}, "notes_on_the_results": {"notes": ["The zone's boundary is listed only where a wave doubles the cell. The softest mode there has 79% of its kinetic energy on Ba and 11% on Cl, and moves the atoms mostly perpendicular to c."]}, "run_times": {"this_property": ["r²SCAN single point, 26 runs: from 9 s (6 atoms, 128 k-points) to 34 s (12 atoms, 64 k-points) on 4 vCPUs (AMD EPYC), summing to 11 min.", "r²SCAN single point, 23 runs (24 atoms, 32 k-points): 16 to 22 s each on 16 vCPUs (AMD EPYC), summing to 7.4 min.", "r²SCAN DFPT permittivity and Born charges with their ground state (6 atoms, 100 k-points, further k-points of its own for the field's response): 25 s on 4 vCPUs (AMD EPYC).", "phonopy, phonon spectrum and thermal properties from given force constants (6 atoms): 3 s on 4 vCPUs (AMD EPYC).", "phonopy, phonon density of states from given force constants (6 atoms): 2 s on 4 vCPUs (AMD EPYC).", "phonopy, phonon dispersion from given force constants (6 atoms): 2 s on 4 vCPUs (AMD EPYC).", "Together these used 2.7 vCPU-hours."]}}